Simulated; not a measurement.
{"property": "adsorption energy", "adsorbate": "SiMe2(NMe2)2", "adsorbate_name": "bis(dimethylamino)dimethylsilane", "adsorbate_formula": "C6H18N2Si", "surface": "TiN(111), with a full layer of O in the places of the next N", "series": ["Adsorption of SiMe2(NMe2)2 on TiN(111), changing how the surface is ended"], "definition": "The energy of the slab with one adsorbate, less those of the relaxed clean slab and the free adsorbate, so that a negative one means binding. It has no zero-point, thermal or spin–orbit term.", "method": "Plane-wave PAW DFT, with a dipole correction and Gaussian smearing of 0.2 eV, extrapolated to none. r²SCAN+rVV10 relaxed the slabs at a cutoff of 570 eV with a shifted 2×2 mesh, and their energies are single points with a shifted 3×3 mesh. rev-vdW-DF2 and vdW-DF2 each relaxed the lowest structure and its references again, with no search of its own (so a looser form may be lower in it) and with the slab scaled to its own lattice, at 510 eV (570 for vdW-DF2). The free adsorbate is in a box, at Γ with 0.01 eV of smearing, relaxed from a conformer that the learned potential OrbMol chose. The DFT code's cutoffs are the middle of a smooth edge, and its single points have its search for lower electronic states. The slab's runs have no spin.", "slab": "The slab was cut from the bulk crystal, with 7 atomic layers, of which 4 are Ti. The lowest 3 are held at the bulk's places. A held layer of O covers its back. Its cell has 48 Ti, 36 N and 24 O, and one adsorbate on one side, which is 1.08 per nm².", "search": "The learned potential PET-MAD with D3 and another learned potential proposed poses from 240 starts and 48 further moves. DFT took a few steps in 10 trials, and went on to relax 3. The search was for the whole molecule, and didn't look for its reactions, whose products may lie much lower. Starts were put in contact, so a barrier may lie between the gas and a structure here.", "known_errors": "This sort of face wasn't checked against measurements. On others r²SCAN+rVV10 mostly bound small adsorbates too strongly, with mean errors of 23% for atoms, radicals and CO on bare metals, 31% for other molecules there and 41% on bare conducting compounds. Against the RPA on its own structures, on Cu, Ru, Mo and TiN, r²SCAN+rVV10 bound molecules more strongly by 0.42 eV on average (44%, in 38 cases), and atoms and radicals by 0.45 eV (12%, in 17). rev-vdW-DF2 did so by 21% and 13%. In 70 random cases, two searches that were at least as thorough as this one differed by over 0.05 eV in five (by up to 1.2 eV, or about 50%), and in a sixth only one of them found a minimum with the molecule whole. So a lower structure is missed in a few per cent or more. In 25 cases, 1.3 to 2 times the area moved the energy by 0.02 eV on average (1%), and 0.19 at most. On ten metallic faces two more held layers moved CO's and O's energies by 0.06 eV on average (2%), and by 0.13 at most.", "notes": ["The full, ordered layer is an idealised ending."], "adsorption_energy_eV": {"r²SCAN+rVV10": -1.53, "rev-vdW-DF2": -1.33, "vdW-DF2": -1.84}, "agreement": "The 3 functionals agree on the sign. They span 0.51 eV, or 33% of r²SCAN+rVV10's value.", "in_r²SCAN+rVV10": {"geometry": {"about": "A bond here is a distance within 0.4 Å of the sum of two covalent radii, or 0.3 Å with H.", "binding": "2 of its N are each bonded to 1 Ti of the surface. Within the slab 3 Ti–N bonds opened.", "bonds_to_the_surface": {"adsorbate N (which had bonds to 2 C and 1 Si) to surface Ti (which had 3 N and 3 O among its neighbours)": {"ang": [2.27, 2.43], "bond_index_ICOBI": [0.37, 0.27]}}, "height_of_its_lowest_C_over_the_outermost_O_ang": 2.59, "its_most_changed_bonds_free_and_adsorbed_ang": {"Si–N": [[1.724, 1.773], [1.724, 1.761]], "C–N": [[1.445, 1.485], [1.445, 1.483], [1.448, 1.483], [1.448, 1.481]], "Si–C": [[1.871, 1.851], [1.871, 1.859]]}, "largest_move_in_the_slab_but_for_H_ang": {"Ti": 1.69}, "shortest_distance_to_its_periodic_images_ang": 3.94}, "parts_of_the_energy_eV": {"straining_the_slab": 1.69, "straining_the_adsorbate": 0.62, "between_its_periodic_images_without_the_slab": -0.02, "joining_the_two_in_those_shapes": -3.82}, "rVV10's_term_within_the_whole_eV": -0.62, "bader_charges_e": {"net_on_the_adsorbate's_atoms": 0.22, "at_its_closest_bonds_before_and_after": {"adsorbate N (which had bonds to 2 C and 1 Si)": [-1.53, -1.51], "surface Ti (which had 3 N and 3 O among its neighbours)": [2.09, 2.18]}}, "dipole_of_the_free_adsorbate_debye": 0.06, "work_function_clean_and_covered_eV": [5.64, 2.37], "d_band_centre_of_the_clean_site_from_the_fermi_level_eV": {"Ti": 0.69}, "other_relaxed_structures": [{"binding": "1 of its N is bonded to 1 Ti of the surface. Within the slab 3 Ti–N bonds opened.", "closest_bonds": ["adsorbate N (which had bonds to 2 C and 1 Si) to surface Ti (which had 3 N and 3 O among its neighbours), 2.12 Å"], "energy_from_the_same_zero_eV": -1.39}, {"binding": "No atom of it is within bonding distance of the surface, and it has no ordinary hydrogen bond.", "energy_from_the_same_zero_eV": -0.67}], "structure": {"about": "In Å, from the slab's nearest atom, with z along the outward normal.", "cell_ang": [[10.347, 0.0, 0.0], [-5.174, 8.961, 0.0], [0.0, 0.0, 30.0]], "adsorbate": ["Si -1.11 -3.18 3.68", "C 0.37 -4.29 3.72", "H 1.21 -3.80 4.23", "H 0.14 -5.21 4.25", "H 0.71 -4.56 2.71", "C -1.73 -2.72 5.37", "H -2.00 -3.62 5.94", "H -2.61 -2.08 5.33", "H -0.96 -2.20 5.93", "C -2.34 -5.44 2.68", "N -2.36 -3.95 2.69", "C -3.75 -3.50 2.89", "H -3.12 -5.80 2.01", "H -1.39 -5.81 2.30", "H -2.51 -5.83 3.69", "H -4.38 -3.89 2.09", "H -3.82 -2.41 2.86", "H -4.13 -3.85 3.86", "C 0.65 -1.41 2.63", "N -0.78 -1.78 2.66", "C -1.58 -0.55 2.91", "H 1.00 -1.12 3.63", "H 0.78 -0.56 1.95", "H 1.26 -2.23 2.25", "H -2.65 -0.76 2.91", "H -1.39 0.17 2.11", "H -1.30 -0.10 3.87"], "nearest_atoms_of_the_slab": ["O 0.00 0.00 0.00", "Ti -1.70 -2.97 0.75", "O -5.17 -3.00 0.01", "O -2.56 -4.44 0.05", "O 0.00 -3.02 0.14", "O 0.00 -5.98 0.02", "O -2.59 -7.48 0.00", "O 2.59 -1.50 0.00", "O -2.59 1.49 0.00", "O -2.59 -1.51 0.17", "O -5.17 -5.99 0.00", "Ti 0.83 -1.50 -1.04", "Ti -1.70 -0.04 -1.03", "Ti -4.28 -4.45 -1.04", "O 2.59 -4.49 0.00", "Ti -1.70 -5.94 -1.04", "Ti 0.86 1.49 -0.89", "Ti 0.83 -4.49 -1.03", "N -0.84 -1.46 -2.22", "N -3.51 -2.99 -2.23", "N -0.83 -4.54 -2.23"]}}, "as_the_other_functionals_relaxed_it": {"rev-vdW-DF2": {"lattice_longer_by_percent": 0.1, "bond_from_its_N_to_Ti_ang": 2.29}, "vdW-DF2": {"lattice_longer_by_percent": 2.5, "bond_from_its_N_to_Ti_ang": 2.34}}, "orbital_levels_from_the_vacuum_eV": {"about": "An empty level within 1.2 eV of the vacuum is left out.", "r²SCAN+rVV10": {"free_adsorbate": {"highest_filled": -4.92}}}, "runs_below": "They are those on the slab with its adsorbate, and any that ran out of memory. The references' had like inputs, and are left out with their warnings. The first steps were stopped after six on purpose, which the DFT code can call a failure.", "run_times": ["relaxations with a learned potential, and not DFT (135 atoms): 46 s on one shared H100.", "search for poses with the learned potential PET-MAD-S 1.6.0 and D3 (135 atoms): 1,868 s on 16 vCPUs (AMD EPYC).", "r²SCAN+rVV10 first steps from several poses in the DFT code, 3 runs (135 atoms): 879 to 1,868 s each on 8 vCPUs (Intel Xeon).", "r²SCAN+rVV10 relaxation, 3 runs (135 atoms): 145 to 396 s each on 8 vCPUs (AMD EPYC, Intel Xeon).", "run in the DFT code that needed more memory, 2 runs: 476 to 558 s each on 8 vCPUs (AMD EPYC).", "r²SCAN+rVV10 single point (135 atoms): 488 s on 16 vCPUs (Intel Xeon).", "r²SCAN+rVV10 single point, 2 runs (135 atoms): 428 to 957 s each on 8 vCPUs (AMD EPYC, Intel Xeon).", "rev-vdW-DF2 relaxation (135 atoms): 224 s on 8 vCPUs (Intel Xeon).", "rev-vdW-DF2 single point (135 atoms): 118 s on 8 vCPUs (Intel Xeon).", "vdW-DF2 relaxation (135 atoms): 669 s on 8 vCPUs (Intel Xeon).", "vdW-DF2 single point (135 atoms): 403 s on 8 vCPUs (Intel Xeon)."]}